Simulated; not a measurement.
{"formula": "Cu3VTe3Se", "space_group": "R3m", "property": "Seebeck coefficient against doping and temperature", "of": {"carriers": "holes"}, "method": {"name": "Boltzmann equation at a constant relaxation time, on HSE06's bands with spin–orbit coupling, as our own script fitted them to its levels and r²SCAN's", "program": "The DFT code and BoltzTraP2 26.3.1", "known_error": "In our tests on 16 doped crystals with gaps under 1 eV in r²SCAN, it missed 66 measured coefficients by 20 μV/K in the median, and nine in ten by under 70."}, "notes": ["BoltzTraP2 interpolated the bands from 199 k-points that symmetry leaves distinct, and misses further points near the edges by about 3 meV.", "Each mass is that of one parabolic band with as many holes and the same conductivity or Seebeck coefficient. Those are of the holes alone, and count the undoped crystal's own among them.", "The values without an axis are for grains of all orientations side by side.", "While one sign of carrier conducts, the coefficient depends on how the relaxation time changes with energy, and not on its length. The second set of values has scattering in proportion to the density of states, which in doped crystals missed measurements by more, nearly always falling short, and sometimes had the wrong sign.", "Doping only moves the Fermi level in the static crystal's bands, which is crude at 10²¹ per cm³. Phonon drag and polarons are left out, and whether the crystal can be so doped or so heated isn't calculated.", "The remaining notes are on the crystal's structure and ground state.", "r²SCAN puts Cu's and Ag's filled d levels too high, so such a compound's gap is typically 0.6 to 1.1 eV too narrow, and can close."], "caution": "Some of these results are doubtful; see the notes after them.", "values": {"net_doping_per_cm3": [1e+18, 1e+19, 1e+20, 1e+21], "seebeck_coefficient_microvolt_per_K": {"300 K": [383, 194, 66, 43], "600 K": [486, 292, 137, 77], "900 K": [532, 373, 204, 102]}, "seebeck_coefficient_with_scattering_by_density_of_states_microvolt_per_K": {"300 K": [332, 145, 23, 3], "600 K": [415, 221, 57, 8], "900 K": [464, 276, 98, 12]}, "seebeck_coefficient_by_axis_microvolt_per_K": {"a": {"300 K": [384, 194, 64, 39], "600 K": [483, 290, 131, 70], "900 K": [520, 364, 193, 94]}, "c": {"300 K": [378, 191, 70, 50], "600 K": [492, 300, 154, 88], "900 K": [563, 395, 229, 116]}}, "conductivity_over_relaxation_time_1e18_per_ohm_m_s": {"300 K": [0.062, 0.61, 5.1, 35], "600 K": [0.055, 0.55, 4.8, 34], "900 K": [0.053, 0.48, 4.3, 32]}, "conductivity_over_relaxation_time_by_axis_1e18_per_ohm_m_s": {"a": {"300 K": [0.069, 0.68, 5.7, 33], "600 K": [0.061, 0.6, 5.2, 32], "900 K": [0.058, 0.51, 4.6, 30]}, "c": {"300 K": [0.049, 0.47, 4.0, 39], "600 K": [0.044, 0.43, 3.9, 38], "900 K": [0.044, 0.4, 3.8, 35]}}, "undoped_seebeck_coefficient_microvolt_per_K": {"600 K": 471, "900 K": 362}, "undoped_seebeck_coefficient_with_scattering_by_density_of_states_microvolt_per_K": {"600 K": 845, "900 K": 556}, "undoped_seebeck_coefficient_by_axis_microvolt_per_K": {"a": {"600 K": 423, "900 K": 321}, "c": {"600 K": 625, "900 K": 477}}, "undoped_conductivity_over_relaxation_time_1e18_per_ohm_m_s": {"600 K": 0.00033, "900 K": 0.018}, "undoped_conductivity_over_relaxation_time_by_axis_1e18_per_ohm_m_s": {"a": {"600 K": 0.00038, "900 K": 0.02}, "c": {"600 K": 0.00024, "900 K": 0.014}}, "undoped_carriers_of_each_sign_per_cm3": {"600 K": 4700000000000000.0, "900 K": 3.1e+17}, "fermi_level_below_the_valence_band_top_eV": {"300 K": [-0.05, 0.02, 0.16, 0.44], "600 K": [-0.16, -0.04, 0.13, 0.42], "900 K": [-0.3, -0.12, 0.09, 0.39]}, "conductivity_mass_in_electron_masses": {"300 K": [0.45, 0.46, 0.55, 0.81], "600 K": [0.51, 0.52, 0.59, 0.84], "900 K": [0.59, 0.59, 0.65, 0.89]}, "seebeck_mass_in_electron_masses": {"300 K": [0.42, 0.42, 0.48, 1.5], "600 K": [0.47, 0.48, 0.58, 1.3], "900 K": [0.6, 0.61, 0.71, 1.2]}, "highest_power_factor_over_relaxation_time_1e10_W_per_m_K2_s": {"300 K": 6.6, "600 K": 20, "900 K": 33}, "doping_at_that_power_factor_per_cm3": {"300 K": 1e+21, "600 K": 1e+21, "900 K": 9e+20}, "seebeck_coefficient_at_that_power_factor_microvolt_per_K": {"300 K": 43, "600 K": 77, "900 K": 106}, "with_a_coefficient_of_at_least_100_microvolt_per_K": {"highest_power_factor_over_relaxation_time_1e10_W_per_m_K2_s": {"300 K": 2.5, "600 K": 15}, "doping_at_that_power_factor_per_cm3": {"300 K": 2e+19, "600 K": 4e+20}, "seebeck_coefficient_at_that_power_factor_microvolt_per_K": {"300 K": 132, "600 K": 100}}, "gap_of_these_bands_eV": 1.03}, "structure": {"cell": {"a": 8.174, "c": 10.265}, "sites": [["Cu", "9b", 0.1638, 0.8362, 0], ["V", "3a", 0, 0, 0.1662], ["Te", "9b", 0.1704, 0.8296, 0.2496], ["Se", "3a", 0, 0, 0.9379]], "relaxed_in": "r²SCAN", "starting_structure": "a calculated one from the Materials Project"}, "ground_state": {"method": "r²SCAN", "program": "dft", "energy_above_hull_meV_per_atom": 2, "magnetic_order": "none"}, "notes_on_the_results": {"notes": ["The bands are r²SCAN's, corrected by a fit to HSE06's own levels at 60 k-points. Near the edges the fit misses a point that is left out of it by about 28 meV, on average.", "The bands have a gap of 1.03 eV, against a gap of 0.61 eV in r²SCAN with spin–orbit coupling.", "Within 0.3 eV of their top, the valence bands have maxima at the zone-boundary point k = (0, 0, 1.5) (one valley) and at the zone-boundary point k = (0, 0, 1.5) (one valley, 0.26 eV lower). Here k is in the reciprocal axes of the conventional cell. Near the conduction band's bottom the fit misses one of HSE06's own levels by 118 meV. Valleys with a barrier of under 15 meV between them count as one.", "The undoped crystal's own electrons and holes change the coefficient by 10 μV/K or more up to 10¹⁸ per cm³ at 900 K, and the second set's often at heavier doping and lower temperature too. Those values hang on the gap, and on giving electrons and holes the same relaxation time.", "The undoped values hang on the gap, and the coefficient above all on the assumption that electrons and holes have the same relaxation time. At 600 K they hold only for a perfect crystal, since a real one's defects can outnumber so few carriers. At 600 K the coefficient can be tens of μV/K off, since the sums count no state over 18 kT from the Fermi level. At 300 K the gap is too wide for the sums to give them.", "The highest power factor is sought among the dopings of 10¹⁷ to 10²¹ per cm³ that give the coefficient the carriers' own sign, and leave the Fermi level within 0.5 eV of the gap. At 300 and 600 K it is still rising at one of those limits. At 300 and 600 K its coefficient is under 100 μV/K in size, so the carriers' own conduction of heat would leave a poor thermoelectric."]}, "run_times": {"this_property": ["r²SCAN+SOC single point with band energies, 7 runs (8 atoms, 108 k-points): from 15 s (bands at 6 k-points) to 46 s (bands at 79 k-points) on 16 vCPUs (Intel Xeon), summing to 3.4 min.", "Gaussian-process model of a hybrid's correction to the bands, 5 runs: 1 to 3 s each on 4 vCPUs (AMD EPYC), summing to 9 s.", "HSE06+SOC single point with band energies, 4 runs (8 atoms, 3×3×3 k-mesh, light settings): from 5.5 min to 8.3 min (both of those: bands at 12 k-points) on 16 vCPUs (Intel Xeon), summing to 30 min.", "BoltzTraP2, band interpolation and Boltzmann transport (8 atoms, 16 bands, 199 irreducible k-points): 8 s on 4 vCPUs (AMD EPYC).", "BoltzTraP2, band interpolation and search for valleys (8 atoms, 16 bands, 199 irreducible k-points): 4 s on 4 vCPUs (AMD EPYC).", "Together these used 8.9 vCPU-hours."]}}